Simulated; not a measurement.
{"material": "amorphous SiO₂/largely crystalline HfO₂ with an oxide layer of 50% Gd and 50% Sm, at 3.6×10¹⁴ cations/cm²", "family": "thinner and thicker dipole layers between amorphous silica and largely crystalline hafnia", "design": {"dopant": "Sm", "codopant": "Gd", "share": 50, "cations": 4}, "added_cations_1e14_per_cm2": {"Gd": 1.81, "Sm": 1.81}, "method": "Learned potentials made this structure. NEP89 quenched the two films, and PET-MAD relaxed them, and then, with every mass set to 25 u, melted the middle of the stack at 5000 K, held it at 3200 K for 4.5 ps, cooled it to 1400 K in 9 ps and then to 100 K, and relaxed it. r²SCAN in VASP at 420 eV (PAW, Γ point, dipole correction) then relaxed it for up to 12 steps, towards 0.12 eV/Å. Atoms tagged 0 stayed where the potentials put them, and those tagged 2 moved as one body. A threshold shift is the vacuum step of a blank, which is the same stack with a layer of HfO₂, less this stack's. The learned potential is poor for open 4f shells, so it melted Y in place of Gd, and only the DFT relaxation tells the two apart. There Gd is trivalent, with its 4f electrons held in the core, so their levels are left out of the gap. The learned potential is poor for open 4f shells, so it melted Y in place of Sm, and only the DFT relaxation tells the two apart. There Sm is trivalent, with its 4f electrons held in the core, so their levels are left out of the gap. Our DFT code has no PAW file of Eu, Gd or Yb with 4f in the core, so VASP calculated these cells. The undoped ones are our DFT code's. The blank's layer has as many cations as this one. What HSE06 adds to the blank is taken from a blank with eight. No cell was tested for whether bonds still join the silica to the hafnia.", "check_against_measurements": "At this dose the method failed its check. With La, Al and Y, mean shifts from the blank were 0.165 V off, where predicting no shift gives 0.166, though the three came out in the measured order. From the stack with no layer, which wasn't the check's zero, they were 0.05 V off. The measured values were interpolated or scaled from other doses, and the other elements and quantities are unchecked at this one. Measured with Gd alone, in other stacks: about −0.35 V from a cap of unknown dose, though +0.11 V without the gate's silicon overlayer (Caraveo-Frescas et al., Applied Physics Letters, 2012). No measured shift was compared for Sm.", "limits": "There is no silicon channel, gate metal or fixed charge, and the layer was put at the interface by hand. The potentials have no explicit long-range electrostatics. PET-MAD's energies favour large dipoles more than r²SCAN's do, so it probably exaggerates differences between layers. The slab's free faces can set its gap. The melt's height is fixed by an assumed volume for each oxide, which the added thickness mostly repeats.", "note": "This is one small glass. Its step scatters from glass to glass by 0.6 to 1.2 V, depending on the layer, so only the mean of many is a prediction. A state's shares are of its weight inside VASP's PAW spheres, and another division would give other shares.", "caution": "Some of these results are doubtful; see the notes after them.", "zero_of_the_shifts": "The blank only adds HfO₂ to HfO₂, which should shift nothing, yet its vacuum step lies 0.21 ± 0.05 V from that of the stack with no layer, for an unknown cause. So the zero of these shifts is unsure by about that much, and those from the blank were mostly more negative than the measured ones.", "threshold_shift_of_all_cells_V": {"mean": -0.301, "standard_error": 0.076, "cells": 128, "mean_from_the_stack_with_no_layer": -0.088}, "r2SCAN": {"vacuum_step_hafnia_less_silica_eV": -0.811, "slab_gap_eV": 4.208, "highest_filled_state_shares": {"O": 0.89, "Si": 0.0, "Hf": 0.09, "Sm": 0.0, "Gd": 0.01}, "lowest_empty_state_shares": {"O": 0.25, "Si": 0.06, "Hf": 0.51, "Sm": 0.1, "Gd": 0.08}, "threshold_shift_V": -0.249, "largest_force_left_eV_per_angstrom": 0.092, "dopants": {"Gd": {"effective_coordination_number": 5.17, "oxygen_bond_angstrom": 2.283, "share_of_its_oxygens_on_Si": 0.45, "share_of_its_oxygens_on_Hf": 0.64}, "Sm": {"effective_coordination_number": 4.72, "oxygen_bond_angstrom": 2.294, "share_of_its_oxygens_on_Si": 0.73, "share_of_its_oxygens_on_Hf": 0.36}}, "Si_O_Si_bridges": 44, "oxygens_on_one_Si": 8, "O_O_bonds": 0}, "structure_from_the_learned_potentials": {"cell_angstrom": [10.5, 10.5, 28.0], "elements": "O O Si O O O O Si Si O O Si O O O Si O O Si Si Si O O Si O O O Si O O Si Si O O O O O Si Si O O O Si Si O O Si O O Si O O O O O O O O O Si O Si Si O O O O Si Si O O Si Hf O O O Hf Hf O O O Hf O Hf O Hf Hf O O Hf Hf O O O O Hf O O O O Hf Hf O Hf Hf O O O O O O O O O Hf Hf Hf Hf O O O O O Hf O O Hf O O O O Hf O O O Hf Hf O O O Hf O O O Sm O O O O O O Gd Sm Gd", "tags": "1000101110101100011011011111001100111011010100010001010111100101000010001122121211112122222221222112121221121122111212221221111111121222112212211111111111", "positions_angstrom": [[9.614, 2.461, 10.818], [0.514, 7.755, 8.145], [7.578, 5.099, 6.183], [5.448, 2.96, 7.537], [10.435, 10.46, 11.197], [6.96, 9.418, 5.966], [8.637, 7.351, 11.715], [8.5, 3.399, 11.44], [2.71, 1.528, 10.264], [1.35, 4.02, 5.599], [8.68, 0.247, 16.743], [0.034, 3.964, 6.583], [1.24, 1.618, 9.607], [0.725, 6.592, 11.854], [3.249, 5.728, 5.829], [6.077, 6.374, 8.437], [7.47, 6.648, 5.609], [9.783, 6.124, 9.776], [10.288, 1.167, 10.128], [3.808, 7.034, 6.593], [6.027, 2.226, 12.119], [5.983, 1.252, 10.798], [5.039, 7.69, 5.764], [7.741, 8.648, 12.034], [3.092, 5.801, 12.24], [6.499, 8.165, 12.94], [7.28, 9.484, 10.697], [5.917, 4.496, 10.496], [6.71, 7.757, 7.87], [0.316, 5.029, 7.775], [6.197, 10.395, 9.842], [3.272, 9.365, 10.043], [4.504, 6.445, 7.967], [2.979, 3.756, 7.67], [6.635, 9.503, 15.162], [2.947, 0.108, 11.021], [7.383, 3.807, 10.322], [4.164, 3.02, 8.494], [9.696, 6.205, 11.379], [8.726, 9.606, 12.956], [4.05, 3.232, 5.346], [1.932, 5.932, 9.603], [5.555, 2.891, 5.931], [10.39, 10.143, 12.818], [9.461, 0.794, 8.777], [3.743, 1.508, 8.903], [9.966, 0.881, 7.248], [4.87, 9.435, 9.751], [0.534, 10.145, 6.935], [2.902, 4.169, 6.079], [2.411, 9.718, 8.674], [6.097, 6.057, 10.048], [6.595, 4.036, 5.419], [2.858, 2.684, 11.356], [0.008, 2.388, 6.971], [6.221, 6.8, 15.337], [4.326, 8.578, 14.365], [5.512, 3.847, 11.978], [2.827, 8.011, 10.848], [0.559, 6.25, 8.786], [9.084, 4.483, 6.017], [5.894, 8.137, 14.484], [1.488, 8.949, 7.589], [4.648, 3.987, 9.672], [8.576, 0.774, 6.437], [6.12, 1.372, 5.756], [6.996, 5.216, 7.718], [7.029, 0.372, 6.692], [2.216, 6.493, 11.088], [2.605, 8.134, 6.703], [6.599, 0.377, 8.316], [6.583, 7.89, 6.246], [4.349, 0.74, 18.566], [8.272, 9.246, 18.969], [6.513, 5.735, 22.646], [1.594, 0.487, 20.84], [9.43, 3.984, 18.51], [2.705, 9.234, 21.122], [10.237, 0.952, 13.728], [9.371, 3.985, 20.641], [5.006, 1.758, 13.248], [2.155, 2.039, 16.762], [0.935, 9.053, 13.333], [6.814, 5.923, 17.208], [4.071, 2.237, 22.61], [1.773, 5.939, 16.929], [0.118, 0.484, 22.227], [4.124, 0.488, 20.646], [9.319, 2.237, 22.601], [2.708, 2.237, 21.13], [7.955, 5.734, 21.118], [9.318, 5.74, 22.597], [6.514, 9.23, 22.646], [5.884, 7.933, 17.753], [1.262, 2.235, 22.654], [5.369, 0.481, 22.231], [4.121, 3.984, 20.646], [8.343, 7.466, 16.95], [2.534, 4.045, 17.055], [6.84, 3.982, 20.839], [9.647, 7.459, 18.465], [5.368, 7.482, 22.224], [0.562, 7.694, 16.923], [5.369, 3.983, 22.232], [7.957, 2.234, 21.123], [8.263, 2.166, 18.873], [3.074, 7.536, 16.975], [1.591, 3.985, 20.84], [2.892, 5.745, 18.943], [0.308, 9.3, 18.876], [9.368, 7.484, 20.635], [6.841, 0.483, 20.836], [8.1, 4.112, 17.022], [0.21, 2.524, 17.975], [4.187, 3.95, 18.394], [0.116, 3.985, 22.229], [4.229, 7.333, 18.62], [2.705, 5.736, 21.124], [1.26, 5.737, 22.648], [9.372, 0.488, 20.639], [8.189, 5.83, 18.979], [4.119, 7.482, 20.64], [6.514, 2.231, 22.65], [6.691, 2.529, 17.298], [4.316, 2.158, 16.938], [3.259, 0.045, 16.825], [9.797, 0.619, 18.382], [1.895, 5.879, 14.976], [5.522, 2.454, 19.016], [2.71, 2.148, 14.832], [3.209, 9.253, 19.022], [0.116, 7.484, 22.221], [6.042, 0.301, 17.603], [1.588, 7.485, 20.829], [4.071, 9.233, 22.596], [7.955, 9.234, 21.116], [1.774, 9.215, 17.486], [2.849, 2.141, 18.953], [6.839, 7.484, 20.829], [1.263, 9.232, 22.646], [7.28, 9.244, 17.213], [9.32, 9.235, 22.591], [4.069, 5.737, 22.601], [0.819, 0.408, 16.943], [8.31, 0.704, 14.617], [5.63, 4.226, 16.86], [0.144, 5.57, 18.175], [7.632, 2.448, 12.528], [6.678, 1.834, 15.43], [5.409, 5.68, 18.716], [9.176, 4.772, 12.001], [2.429, 7.552, 13.807], [3.337, 3.489, 13.201], [4.729, 0.727, 15.225]]}, "structure_after_r2SCAN": {"cell_angstrom": [10.5, 10.5, 28.0], "elements": "O O Si O O O O Si Si O O Si O O O Si O O Si Si Si O O Si O O O Si O O Si Si O O O O O Si Si O O O Si Si O O Si O O Si O O O O O O O O O Si O Si Si O O O O Si Si O O Si Hf O O O Hf Hf O O O Hf O Hf O Hf Hf O O Hf Hf O O O O Hf O O O O Hf Hf O Hf Hf O O O O O O O O O Hf Hf Hf Hf O O O O O Hf O O Hf O O O O Hf O O O Hf Hf O O O Hf O O O Sm O O O O O O Gd Sm Gd", "tags": "1000101110101100011011011111001100111011010100010001010111100101000010001122121211112122222221222112121221121122111212221221111111121222112212211111111111", "positions_angstrom": [[9.625, 2.526, 10.768], [0.514, 7.755, 8.145], [7.578, 5.099, 6.183], [5.448, 2.96, 7.537], [10.474, 10.509, 11.128], [6.96, 9.418, 5.966], [8.612, 7.433, 11.709], [8.514, 3.472, 11.377], [2.688, 1.605, 10.242], [1.35, 4.02, 5.599], [8.58, 0.737, 16.673], [0.034, 3.964, 6.583], [1.236, 1.688, 9.547], [0.686, 6.698, 11.83], [3.249, 5.728, 5.829], [6.077, 6.374, 8.437], [7.47, 6.648, 5.609], [9.767, 6.148, 9.763], [10.3, 1.226, 10.092], [3.808, 7.034, 6.593], [6.005, 2.317, 12.052], [5.996, 1.333, 10.745], [5.039, 7.69, 5.764], [7.793, 8.79, 12.002], [3.091, 5.967, 12.235], [6.497, 8.424, 12.879], [7.343, 9.58, 10.641], [5.951, 4.546, 10.442], [6.71, 7.757, 7.87], [0.316, 5.029, 7.775], [6.204, 10.448, 9.842], [3.265, 9.449, 10.056], [4.504, 6.445, 7.967], [2.979, 3.756, 7.67], [6.671, 9.87, 15.054], [2.916, 0.199, 11.017], [7.416, 3.867, 10.238], [4.164, 3.02, 8.494], [9.667, 6.285, 11.366], [8.782, 9.749, 12.904], [4.05, 3.232, 5.346], [1.928, 5.995, 9.625], [5.555, 2.891, 5.931], [10.409, 10.314, 12.761], [9.461, 0.794, 8.777], [3.743, 1.508, 8.903], [9.966, 0.881, 7.248], [4.869, 9.497, 9.799], [0.534, 10.145, 6.935], [2.902, 4.169, 6.079], [2.411, 9.718, 8.674], [6.106, 6.115, 10.047], [6.595, 4.036, 5.419], [2.848, 2.821, 11.248], [0.008, 2.388, 6.971], [6.138, 7.174, 15.254], [4.359, 9.053, 14.303], [5.557, 3.953, 11.926], [2.788, 8.125, 10.875], [0.559, 6.25, 8.786], [9.084, 4.483, 6.017], [5.897, 8.524, 14.409], [1.488, 8.949, 7.589], [4.69, 4.026, 9.622], [8.576, 0.774, 6.437], [6.12, 1.372, 5.756], [6.996, 5.216, 7.718], [7.029, 0.372, 6.692], [2.179, 6.616, 11.097], [2.605, 8.134, 6.703], [6.599, 0.377, 8.316], [6.583, 7.89, 6.246], [4.268, 1.233, 18.44], [8.188, 9.747, 18.85], [6.437, 6.244, 22.484], [1.518, 0.996, 20.678], [9.326, 4.463, 18.369], [2.629, 9.743, 20.96], [10.277, 1.202, 13.54], [9.295, 4.494, 20.479], [4.956, 1.851, 13.134], [2.068, 2.508, 16.684], [0.96, 9.27, 13.336], [6.734, 6.378, 17.106], [3.995, 2.746, 22.448], [1.687, 6.394, 16.858], [0.043, 0.992, 22.065], [4.048, 0.996, 20.484], [9.244, 2.745, 22.439], [2.632, 2.745, 20.969], [7.879, 6.243, 20.956], [9.242, 6.248, 22.435], [6.438, 9.739, 22.484], [5.786, 8.435, 17.609], [1.186, 2.744, 22.492], [5.294, 0.99, 22.069], [4.045, 4.493, 20.485], [8.255, 7.962, 16.837], [2.456, 4.505, 16.971], [6.764, 4.491, 20.677], [9.566, 7.93, 18.327], [5.292, 7.991, 22.062], [0.477, 8.151, 16.822], [5.293, 4.492, 22.07], [7.881, 2.743, 20.962], [8.177, 2.664, 18.734], [2.976, 8.02, 16.793], [1.515, 4.494, 20.679], [2.798, 6.268, 18.79], [0.206, 9.779, 18.74], [9.293, 7.992, 20.473], [6.765, 0.992, 20.675], [8.003, 4.596, 16.881], [0.112, 3.022, 17.842], [4.12, 4.43, 18.258], [0.04, 4.493, 22.068], [4.13, 7.842, 18.454], [2.629, 6.245, 20.962], [1.185, 6.246, 22.486], [9.297, 0.997, 20.477], [8.102, 6.315, 18.834], [4.043, 7.991, 20.478], [6.438, 2.74, 22.488], [6.597, 3.006, 17.135], [4.241, 2.63, 16.811], [3.129, 0.545, 16.771], [9.711, 1.118, 18.277], [1.807, 6.222, 14.923], [5.447, 2.931, 18.861], [2.588, 2.493, 14.766], [3.104, 9.723, 18.878], [0.04, 7.993, 22.06], [5.909, 0.748, 17.409], [1.512, 7.994, 20.668], [3.995, 9.741, 22.434], [7.879, 9.742, 20.954], [1.656, 9.697, 17.362], [2.777, 2.628, 18.828], [6.763, 7.993, 20.667], [1.187, 9.74, 22.484], [7.207, 9.718, 17.131], [9.244, 9.744, 22.43], [3.993, 6.246, 22.44], [0.711, 0.896, 16.841], [8.284, 1.084, 14.475], [5.549, 4.701, 16.746], [0.038, 6.036, 18.04], [7.621, 2.538, 12.456], [6.592, 2.288, 15.295], [5.3, 6.187, 18.563], [9.163, 4.84, 11.979], [2.511, 7.858, 13.796], [3.304, 3.761, 13.13], [4.671, 1.008, 15.181]]}, "notes_on_the_results": {"known_limit": "Where our DFT code holds a lanthanide's 4f shell in the core, it uses pslibrary's PAW files with an added f projector. That projector was set by agreement with VASP, so a repeat in VASP isn't wholly independent. "}, "run_times": ["melt and quench of 2 cells with the learned potential PET-MAD, 64 runs (154 atoms): 2,703 to 4,880 s each on 4 vCPUs (AMD EPYC).", "r²SCAN relaxation in VASP, 128 runs (154 atoms): 825 to 3,685 s each on 16 vCPUs (AMD EPYC, Intel Xeon).", "HSE06 single point in VASP, 4 runs (154 atoms): 1,452 to 1,565 s each on 16 vCPUs (AMD EPYC)."]}